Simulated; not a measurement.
{"formula": "SrPrCuSe2S", "space_group": "Cmcm", "property": "relaxed structure and formation energy", "method": {"name": "r²SCAN", "program": "our DFT code", "known_error": "On compounds of trivalent lanthanides with 4f in the core in our tests, it missed measured volumes by 1.5% and five formation enthalpies by 0.1 eV per atom on average. Its competing phases and elements may have used any of our builds. Put on one zero, their energies agreed within 0.13 meV per atom in nine of ten, but about one magnetic run in fifty ended in another state."}, "notes": ["A learned potential took the relaxation's first steps, and DFT finished it. No distortion of lower symmetry was looked for, except any that an order of spins or orbitals brings, so the crystal may be unstable against one.", "The hull is built from a list of measured and predicted phases of these elements, in the same method. Most of those were relaxed by a learned potential and then loosely by DFT, which in a few left the potential's cell as it was.", "Our list of phases has no other structure of this formula, so none was compared.", "Pr is calculated as trivalent, with its 4f electrons held in the core, so their moment and levels are left out. Its PAW file is pslibrary's, regenerated with an added f projector that was set by agreement with VASP.", "Holding 4f in the core leaves false steps in formation energy from one lanthanide to the next. The energy above the hull mostly cancels these steps. A frozen 4f shell overstates the lanthanides' contraction. In our r²SCAN tests against measured cells, insulators' volumes were typically 2% too large with Pr or Nd and 1 to 2% too small with Dy to Tm, against 0.5% too large with Y, La or Lu.", "r²SCAN puts Cu's and Ag's filled d levels too high, so such a compound's gap is typically 0.6 to 1.1 eV too narrow, and can close."], "values": {"formation_energy_eV_per_atom": -1.815, "energy_above_hull_meV_per_atom": 4, "band_gap_eV": 1.25, "gap_is_direct": false, "least_direct_gap_eV": 1.55, "density_g_per_cm3": 5.37, "volume_Å3_per_atom": 24.83, "magnetic_order_without_4f_moments": "none", "dimensions_of_bonding": 3, "is_polar": false, "nearest_neighbours_Å": {"Cu–S": 2.45, "Cu–Se": 2.47, "Pr–S": 2.86, "Sr–S": 3.04}, "neighbours": {"Sr": "2 S at 3.04 Å, 6 Se (4 at 3.19 and 2 at 3.72 Å) and 1 Cu at 3.56 Å", "Pr": "2 S at 2.86 Å, 4 Se at 2.95 Å and 4 Cu at 3.41 Å [PrS₂Se₄ octahedron]", "Cu": "2 S at 2.45 Å, 2 Se at 2.47 Å and 4 Pr at 3.41 Å [CuS₂Se₂ tetrahedron, angles 99 to 114°]", "Se": "1 Cu at 2.47 Å, 2 Pr at 2.95 Å and 3 Sr (2 at 3.19 and 1 at 3.72 Å)", "S": "2 Cu at 2.45 Å (114° apart), 2 Pr at 2.86 Å and 2 Sr at 3.04 Å"}, "lowest_mixture_of_other_formulas": [{"formula": "SrPrCuSe3", "space_group": "Pnma", "share_of_atoms": 0.667, "formation_energy_eV_per_atom": -1.776, "structure_is_from": "the Materials Project"}, {"formula": "SrPrCuS3", "space_group": "Pnma", "share_of_atoms": 0.333, "formation_energy_eV_per_atom": -1.905, "structure_is_by_analogy": true}], "energy_above_that_mixture_meV_per_atom": 4}, "structure": {"cell": {"a": 4.123, "b": 13.432, "c": 10.759}, "sites": [["Sr", "4c", 0, 0.2614, 0.25], ["Pr", "4a", 0, 0, 0], ["Cu", "4c", 0, 0.5262, 0.25], ["Se", "8f", 0, 0.3547, 0.5756], ["S", "4c", 0, 0.9275, 0.25]], "relaxed_in": "r²SCAN", "before_relaxation": {"source": "a calculated one from the Open Quantum Materials Database", "space_group": "Cmcm", "cell": {"a": 4.108, "b": 13.556, "c": 10.688}, "sites": [["Sr", "4c", 0, 0.2625, 0.25], ["Pr", "4a", 0, 0, 0], ["Cu", "4c", 0, 0.5272, 0.25], ["Se", "8f", 0, 0.3537, 0.5738], ["S", "4c", 0, 0.9274, 0.25]]}}, "notes_on_the_results": {"notes": ["Through its 6 Se and 2 S, Sr shares faces with 2 Sr, edges with 4 Sr, 6 Pr and 3 Cu, and corners with 4 Pr and 4 Cu. Through its 4 Se and 2 S, Pr shares edges with 6 Sr, 2 Pr and 4 Cu, and corners with 4 Sr and 2 Pr (Pr–S–Pr 140°). Through its 2 Se and 2 S, Cu shares edges with 3 Sr and 4 Pr, and corners with 4 Sr and 2 Cu (Cu–S–Cu 114°).", "The formation energy is relative to fcc Sr (ferromagnetic in r²SCAN, unlike the real metal; the moments lower that metal by about 8 meV per Sr atom), double hcp Pr, fcc Cu, trigonal Se and orthorhombic S₈.", "No moments survive from a start with parallel spins.", "The band gap is indirect, from Γ to the zone-boundary point k = (0, 1, 0). The least direct gap lies at the zone-boundary point k = (0, 1, 0). Here k is in the reciprocal axes of the conventional cell."]}, "run_times": {"relaxation_and_ground_state": ["The learned potential PET-OMat, first guess at the structure, which DFT may not use (12 atoms): 14 s on 4 vCPUs (AMD EPYC).", "Our DFT code, r²SCAN single point, 2 runs (12 atoms): 10 s (144 k-points) and 20 s (48 k-points, spin-polarised) on 4 vCPUs.", "Our DFT code, r²SCAN relaxation (12 atoms, 48 k-points, 6 steps): 10 s on 4 vCPUs (AMD EPYC).", "Our DFT code, r²SCAN single point with band energies, 2 runs (12 atoms, 48 k-points): 6 s (bands at 8 k-points) and 11 s (bands at 52 k-points) on 4 vCPUs (AMD EPYC).", "Together these used 4.7 vCPU-minutes."]}}